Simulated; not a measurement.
{"formula": "TlPdF6", "space_group": "P-1", "property": "a calculation that gave no result", "of": {"calculation": "magnetocrystalline anisotropy", "settings": {"functional": "r2SCAN", "self-consistent": false}}, "method": {"name": "magnetocrystalline anisotropy, for the crystal as relaxed in r²SCAN", "program": "dft"}, "notes": ["The remaining notes are on the crystal's structure and ground state.", "r²SCAN can choose the wrong magnetic order, or give one to a crystal that really has none."], "caution": "The crystal's structure or ground state is in some doubt; see the notes after the results.", "structure": {"cell": {"a": 5.047, "b": 5.141, "c": 5.675, "alpha": 66, "beta": 63.91, "gamma": 62.34}, "sites": [["Tl", "1a", 0, 0, 0], ["Pd", "1h", 0.5, 0.5, 0.5], ["F", "2i", 0.1089, 0.4238, 0.7401], ["F", "2i", 0.2551, 0.9082, 0.2489], ["F", "2i", 0.4367, 0.731, 0.7336]], "relaxed_in": "r²SCAN", "starting_structure": "a calculated one from the Alexandria database"}, "ground_state": {"method": "r²SCAN", "program": "dft", "energy_above_hull_meV_per_atom": 44, "magnetic_order": "antiferromagnetic"}, "notes_on_the_results": {"notes": ["The anisotropy is not settled, since second variation couldn't be solved, and self-consistent runs alone aren't made for an order of so low a symmetry. The finest k-mesh has 80 points, with a smearing of 0.05 eV.", "The remaining notes are on the crystal's structure and ground state.", "Without a U, the gap in r²SCAN of a compound with moments on an open d shell can be several times too narrow."]}, "run_times": {"this_calculation": ["r²SCAN single point with force-theorem magnetic anisotropy, stopped by an error (16 atoms, 80 k-points, spin-polarised): 24 s on 16 vCPUs (AMD EPYC).", "r²SCAN single point (16 atoms, 80 k-points, spin-polarised): 34 s on 16 vCPUs (Intel Xeon).", "pymatgen, Ewald sums of magnetic dipoles: 2 s on 4 vCPUs (AMD EPYC).", "Together these used 16 vCPU-minutes."]}}